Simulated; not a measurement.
{"formula": "MnPd5Zn4", "space_group": "P4/mmm", "property": "magnetocrystalline anisotropy and orbital moments", "method": {"name": "r²SCAN with spin–orbit coupling, in the projected form, by second variation, summed by tetrahedra", "program": "dft", "known_error": "On 20 ferromagnetic metals in our tests, given their measured structures and orders, it had the measured easy direction for 16 and the anisotropy constant within a factor of two for 10, but another order can reverse its sign. r²SCAN has no unique form for spins that can tilt. On 60 random magnets with small cells, in the DFT code but with smearing, older PAW data and coarser k-meshes, the spin–orbit part in its multicollinear form, which we trust less, differed from the projected form's by a median of 21%, and had the other sign for 6. In the projected form, second variation came within 10% of self-consistent runs for 56 of the 58 of those that had both."}, "notes": ["In the calculated order, spins are opposed in all of the Mn–Mn pairs at 2.88 Å and in none at 4.07 Å. The real crystal's pattern can be another.", "The anisotropy is for 0 K, and includes the dipolar energy. We haven't tested the orbital moments against measurements.", "The remaining notes are on the crystal's structure and ground state.", "r²SCAN can give a metal moments that are too large, or that the real one lacks, and can choose the wrong order."], "caution": "The crystal's structure or ground state is in some doubt; see the notes after the results.", "values": {"anisotropy_constant_MJ_per_m3": -0.19, "anisotropy_energy_meV_per_magnetic_atom": -0.17, "easy_plane_at_right_angles_to": "c", "direction_is_clear_of_the_k_point_error": true, "orbital_moments_μB": {"spins along c": {"Mn": 0.012}, "spins along a": {"Mn": 0.013}}}, "structure": {"cell": {"a": 2.877, "c": 17.036}, "sites": [["Mn", "1a", 0, 0, 0], ["Pd", "1d", 0.5, 0.5, 0.5], ["Pd", "2h", 0.5, 0.5, 0.106], ["Pd", "2h", 0.5, 0.5, 0.3026], ["Zn", "2g", 0, 0, 0.204], ["Zn", "2g", 0, 0, 0.4013]], "relaxed_in": "r²SCAN", "starting_structure": "a calculated one from the Alexandria database"}, "ground_state": {"method": "r²SCAN", "program": "dft", "energy_above_hull_meV_per_atom": 2, "magnetic_order": "antiferromagnetic"}, "notes_on_the_results": {"notes": ["Spin–orbit coupling is added to the collinear state by second variation. In r²SCAN the spin moments within atomic spheres are Mn ±4.15 μB.", "The spins lie in the plane at right angles to c. Along c they cost 0.171 meV per magnetic atom more, so K = −0.194 MJ/m³, to within about 0.008 from the k-points and how they are summed.", "In meV per magnetic atom, the energy along a less that along c is made of −0.254 from spin–orbit coupling in second variation with smearing, −0.001 from removing the smearing and +0.084 from the dipolar fields between the atoms (without a sample's shape). Half the change in each element's spin–orbit energy is Mn −0.113, Pd −0.143, Zn +0.007. That splits what two elements cause together equally between them, and would add up to the first part if second order were exact.", "Orbital moments are means over a site's atoms, projected on orthogonalised (Löwdin) atomic orbitals, in second variation, and positive where parallel to the atom's spin.", "The dipolar part is summed over the spin density of the run without spin–orbit coupling. It leaves out each atom's field on itself, taking an atom to be all the points that lie nearest to it.", "In its projected form, r²SCAN sees the spin density only along the direction that is being tested, so a tilt of the spins away from that direction has no exchange field.", "The finest k-mesh has 1,944 points. The directions' energies are summed on it by tetrahedra, which have no smearing but converge more slowly with the k-mesh. The density, the spin and orbital moments and the elements' shares have a Gaussian smearing of 0.1 eV. The PAW data and the cutoff, of 528 eV, are the defaults of the DFT code.", "The remaining notes are on the crystal's structure and ground state.", "The crystal's relaxation moved far from the starting structure."]}, "run_times": {"this_property": ["r²SCAN single point (20 atoms, 243 k-points, spin-polarised): 35 s on 8 vCPUs (Intel Xeon).", "NumPy and SciPy, dipolar sum over the spin density: 11 s on 8 vCPUs (Intel Xeon).", "r²SCAN single point with force-theorem magnetic anisotropy, continued from the converged state (20 atoms, 243 k-points, 1,944-point k-mesh for the non-self-consistent bands, spin-polarised): 7.4 min on 8 vCPUs (Intel Xeon).", "Together these used 65 vCPU-minutes."]}}